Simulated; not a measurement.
{"formula": "C16H13BrN4O4S", "space_group": "P-1", "property": "effective masses", "method": {"name": "r²SCAN+rVV10 without spin–orbit coupling or phonons, as the bare bands' conductivity masses, averaged over each edge's carriers at 300 K", "program": "The DFT code and BoltzTraP2 26.3.1"}, "notes": ["A carrier's mass is the harmonic mean over directions.", "The distance to the next band is the least at one k-point, among the states within 0.1 eV of the edge.", "A density-of-states mass gives the effective density of states at 300 K, and can lie under the conductivity mass where a band isn't parabolic.", "Values are capped at 50 mₑ. A heavier mass is only rough, and the interpolation's noise can make it far too light.", "Coordinates of k are in the reciprocal axes of the conventional cell."], "caution": "Some of these results are doubtful; see the notes after them.", "structure": {"cell": {"a": 7.945, "b": 8.944, "c": 12.615, "alpha": 87, "beta": 71.46, "gamma": 74.21}, "sites": [["C", "2i", 0.0793, 0.4817, 0.2573], ["C", "2i", 0.1102, 0.4569, 0.1439], ["C", "2i", 0.1146, 0.6073, 0.296], ["C", "2i", 0.1745, 0.563, 0.0689], ["C", "2i", 0.1792, 0.7159, 0.2211], ["C", "2i", 0.2077, 0.6938, 0.1056], ["C", "2i", 0.2201, 0.8456, 0.264], ["C", "2i", 0.2349, 0.9741, 0.5061], ["C", "2i", 0.2612, 0.0763, 0.6734], ["C", "2i", 0.2796, 0.0904, 0.5595], ["C", "2i", 0.3013, 0.1831, 0.7302], ["C", "2i", 0.2941, 0.961, 0.1847], ["C", "2i", 0.342, 0.2134, 0.5016], ["C", "2i", 0.3644, 0.3027, 0.6704], ["C", "2i", 0.3559, 0.7541, 0.9084], ["C", "2i", 0.3854, 0.3195, 0.5569], ["H", "2i", 0.0846, 0.3566, 0.1138], ["H", "2i", 0.0935, 0.6248, 0.3839], ["H", "2i", 0.2004, 0.5427, 0.9807], ["H", "2i", 0.1933, 0.8801, 0.5574], ["H", "2i", 0.2109, 0.9825, 0.7184], ["H", "2i", 0.2543, 0.0743, 0.2273], ["H", "2i", 0.282, 0.1754, 0.8189], ["H", "2i", 0.2542, 0.7421, 0.8706], ["H", "2i", 0.3576, 0.2238, 0.4133], ["H", "2i", 0.4181, 0.8443, 0.8662], ["H", "2i", 0.4348, 0.4136, 0.5128], ["H", "2i", 0.4441, 0.9216, 0.1486], ["H", "2i", 0.4621, 0.6444, 0.8991], ["O", "2i", 0.0094, 0.039, 0.1154], ["O", "2i", 0.3038, 0.0683, 0.9846], ["O", "2i", 0.3969, 0.393, 0.8284], ["O", "2i", 0.4667, 0.5195, 0.6767], ["N", "2i", 0.1973, 0.8545, 0.3703], ["N", "2i", 0.245, 0.9775, 0.4022], ["N", "2i", 0.2731, 0.7985, 0.0274], ["N", "2i", 0.4122, 0.4128, 0.7288], ["S", "2i", 0.207, 0.983, 0.0712], ["Br", "2i", 0.0138, 0.6601, 0.6379]], "relaxed_in": "r²SCAN+rVV10", "starting_structure": "a measured one from the Crystallography Open Database"}, "values": {"electron_mass_mₑ": 16, "electron_masses_by_direction_mₑ": {"at 15° from a": 6.8, "at 18° from the normal to the ac plane": 32, "at 12° from the normal to the ab plane": "over 50"}, "electron_density_of_states_mass_mₑ": 11, "effective_density_of_conduction_states_at_300_K_per_cm3": 8.9e+20, "conduction_bottom_at": "zone-boundary point k = (0.5, 0.5, 0.5)", "distance_to_the_next_conduction_band_eV": 0.03, "hole_mass_mₑ": 7.6, "hole_masses_by_direction_mₑ": {"at 10° from [101]": 3.9, "at 24° from b": 11, "at 21° from the normal to the bc plane": 21}, "hole_density_of_states_mass_mₑ": 6.7, "effective_density_of_valence_states_at_300_K_per_cm3": 4.3e+20, "valence_top_at": "Γ", "distance_to_the_next_valence_band_eV": 0.02}, "ground_state": {"method": "r²SCAN+rVV10", "program": "dft", "energy_above_hull_meV_per_atom": 392, "magnetic_order": "none"}, "notes_on_the_results": {"notes": ["Electrons, whose edge lies at the zone-boundary point k = (0.5, 0.5, 0.5): 6.76 mₑ at 15° from a, 31.8 at 18° from the normal to the ac plane and 130 at 12° from the normal to the ab plane, with a harmonic mean of 16.1. Their density-of-states mass, with all bands and valleys, is 10.8 mₑ. At the edge's own wavevector, the next band lies 0.08 eV higher. Among the states within 0.1 eV of the edge, that vertical distance falls to about 0.03 eV.", "HSE06 puts the conduction bottom at zone-boundary point k = (0.5, 0, 0), so the electrons' masses may differ from these.", "The remaining notes are on the crystal's structure and ground state.", "Its volume ends 6% smaller than in the measured structure from which it began. The calculation leaves out thermal and zero-point expansion.", "In our tests on crystals of molecules, so narrow a gap in r²SCAN+rVV10 was typically 25 to 40% narrower than HSE06's, which may itself be too narrow."], "on_the_method": {"known_error": "We have no test on crystals of molecules or on bands as narrow as its electrons' and holes', whose masses depend strongly on the functional, and whose real carriers often hop as small polarons."}}, "run_times": {"this_property": ["r²SCAN+rVV10 single point with band energies, 5 runs (78 atoms, 12 k-points): from 8 s (bands at 1 k-point) to 79 s (bands at 320 k-points) on 16 vCPUs (AMD EPYC), summing to 3.9 min.", "BoltzTraP2, band interpolation and Boltzmann transport (78 atoms, 6 bands, 270 irreducible k-points): 3 s on 4 vCPUs (AMD EPYC).", "Together these used 63 vCPU-minutes."]}}